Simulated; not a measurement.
{"formula": "Al", "space_group": "Im-3m", "property": "orbital make-up of the electronic states", "method": {"name": "r²SCAN, with Löwdin's projections of the states", "program": "our DFT code", "known_error": "In our tests on 61 crystals, our DFT code and VASP agreed within 0.05 eV on a centre and 1 point on a share nine times in ten, but another choice of orbitals often changes a share by 10 to 60% of itself, and typically moves a centre by 0.1 eV, or by 0.3 for an early metal's d and 0.7 for a metal's p."}, "notes": ["Our DFT code projects the states on free atoms' orbitals, made orthogonal by Löwdin's method, and our own script averages over energy, so counts and shares are approximate.", "A shell's centre is the mean energy of the middle 80% of its filled states, over all its element's atoms, and its marks are the means around their 10% and 90% points. Its count includes its share of the bonds, so a formally empty shell has one too.", "Energies are from the Fermi level, and states are counted down to −17 eV. A shell may have gaps between its marks, so its centre is a mean and needn't be a level. Weight in a distant band can pull a mark far out, and the centre too.", "Densities of states are of both spins, and are converged to about 5%, except beside narrow peaks and in dips. Those at the Fermi level are averaged over about 0.1 eV, so beside a steep edge they take in its tail.", "The rest of the states lies in shells that aren't named, such as most elements' outer s, or in no orbital, as between the atoms.", "The remaining notes are on the crystal's structure and ground state.", "A real form can lie above another if it is made at high pressure or temperature. DFT can also misrank two forms, as r²SCAN puts rutile above anatase, and hcp Co above bcc."], "caution": "The crystal's structure or ground state is in some doubt; see the notes after the results.", "values": {"filled_shells": {"Al 3p": {"electrons_per_atom": 2.0, "centre_eV": -4.55, "lower_mark_eV": -9.1, "upper_mark_eV": -0.9}}, "states_at_the_fermi_level_per_eV_per_atom": 0.39, "mean_states_per_eV_per_atom_in_ranges_from_the_fermi_level": {"−1.5 to 0 eV": 0.36, "−0.3 to 0 eV": 0.38, "0 to 0.3 eV": 0.39, "0 to 1.5 eV": 0.4}, "shares_at_the_fermi_level_percent": {"Al 3p": 63, "the rest": 37}, "states_at_the_fermi_level_per_eV_per_atom_of_its_element": {"Al 3p": 0.24}}, "structure": {"cell": {"a": 3.189}, "sites": [["Al", "2a", 0, 0, 0]], "relaxed_in": "r²SCAN", "starting_structure": "a calculated one from the Materials Project"}, "ground_state": {"method": "r²SCAN", "program": "our DFT code", "energy_above_hull_meV_per_atom": 114, "magnetic_order": "none"}, "notes_on_the_results": {"notes": ["Within 1.5 eV of the Fermi level the density of states, per eV and atom and averaged over about 0.1 eV, is highest (0.42) at the upper end of that range. Within 1.5 eV of the Fermi level it is lowest (0.34) at −1.00 eV.", "The remaining notes are on the crystal's structure and ground state.", "Another structure of this formula, a measured one (COD 9012002) in space group Fm-3m, lies 113 meV per atom below the crystal."]}, "run_times": {"this_property": ["Our DFT code, r²SCAN single point with density of states (1 atom, 16×16×16 k-mesh, 29×29×29 k-mesh for the density of states): 3 s on 4 vCPUs (Intel Xeon)."]}}